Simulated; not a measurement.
{"formula": "Ca5Ga2As6", "space_group": "Pbam", "property": "Seebeck coefficient against doping and temperature", "of": {"carriers": "electrons"}, "method": {"name": "Boltzmann equation at a constant relaxation time, on HSE06's bands with spin–orbit coupling, as our own script fitted them to its levels and r²SCAN's", "program": "The DFT code and BoltzTraP2 26.3.1", "known_error": "In our tests on 16 doped crystals with gaps under 1 eV in r²SCAN, it missed 66 measured coefficients by 20 μV/K in the median, and nine in ten by under 70. Our checks add no k-points between the lines that a note describes, so a value can occasionally be off by several times what they show, above all where many bands cross near an edge, as in a supercell."}, "notes": ["Each mass is that of one parabolic band with as many electrons and the same conductivity or Seebeck coefficient. Those are of the electrons alone, and count the undoped crystal's own among them.", "The values without an axis are for grains of all orientations side by side.", "While one sign of carrier conducts, the coefficient depends on how the relaxation time changes with energy, and not on its length. The second set of values has scattering in proportion to the density of states, which in doped crystals missed measurements by more, nearly always falling short, and sometimes had the wrong sign.", "The highest power factor is sought among the dopings of 10¹⁷ to 10²¹ per cm³ that give the coefficient the carriers' own sign, and leave the Fermi level within 0.5 eV of the gap.", "Doping only moves the Fermi level in the static crystal's bands, which is crude at 10²¹ per cm³. Phonon drag and polarons are left out, and whether the crystal can be so doped or so heated isn't calculated."], "caution": "Some of these results are doubtful; see the notes after them.", "structure": {"cell": {"a": 11.38, "b": 13.171, "c": 4.144}, "sites": [["Ca", "2a", 0, 0, 0], ["Ca", "4g", 0.0888, 0.2518, 0], ["Ca", "4g", 0.175, 0.5145, 0], ["Ga", "4h", 0.1723, 0.7121, 0.5], ["As", "4g", 0.1613, 0.8185, 0], ["As", "4h", 0.019, 0.407, 0.5], ["As", "4h", 0.1561, 0.0976, 0.5]], "relaxed_in": "r²SCAN", "starting_structure": "a measured one from the Crystallography Open Database"}, "values": {"net_doping_per_cm3": [1e+18, 1e+19, 1e+20, 1e+21], "seebeck_coefficient_microvolt_per_K": {"300 K": [-435, -246, -95, -12], "600 K": [-524, -337, -153, -25], "900 K": [-214, -364, -192, -40]}, "seebeck_coefficient_with_scattering_by_density_of_states_microvolt_per_K": {"300 K": [-363, -176, -62, 11], "600 K": [-467, -276, -112, 18], "900 K": [-306, -320, -147, 13]}, "seebeck_coefficient_by_axis_microvolt_per_K": {"a": {"300 K": [-396, -205, -61, -36], "600 K": [-488, -296, -126, -56], "900 K": [-377, -352, -180, -73]}, "b": {"300 K": [-441, -252, -95, -14], "600 K": [-530, -337, -150, -26], "900 K": [-424, -375, -188, -40]}, "c": {"300 K": [-437, -247, -99, -9], "600 K": [-524, -341, -158, -21], "900 K": [-107, -358, -195, -37]}}, "conductivity_over_relaxation_time_1e18_per_ohm_m_s": {"300 K": [0.092, 0.9, 8.0, 42], "600 K": [0.082, 0.8, 7.4, 40], "900 K": [0.21, 0.73, 6.6, 37]}, "conductivity_over_relaxation_time_by_axis_1e18_per_ohm_m_s": {"a": {"300 K": [0.024, 0.22, 1.2, 7.2], "600 K": [0.015, 0.15, 1.1, 6.8], "900 K": [0.027, 0.11, 0.94, 6.3]}, "b": {"300 K": [0.1, 1.0, 9.5, 46], "600 K": [0.093, 0.91, 8.5, 44], "900 K": [0.19, 0.82, 7.5, 40]}, "c": {"300 K": [0.15, 1.5, 13, 73], "600 K": [0.14, 1.3, 13, 70], "900 K": [0.4, 1.3, 11, 65]}}, "undoped_seebeck_coefficient_microvolt_per_K": {"600 K": -130, "900 K": -84}, "undoped_seebeck_coefficient_with_scattering_by_density_of_states_microvolt_per_K": {"600 K": -399, "900 K": -229}, "undoped_seebeck_coefficient_by_axis_microvolt_per_K": {"a": {"600 K": -485, "900 K": -322}, "b": {"600 K": -507, "900 K": -384}, "c": {"600 K": null, "900 K": 43}}, "undoped_conductivity_over_relaxation_time_1e18_per_ohm_m_s": {"600 K": 0.012, "900 K": 0.19}, "undoped_conductivity_over_relaxation_time_by_axis_1e18_per_ohm_m_s": {"a": {"600 K": 0.0016, "900 K": 0.021}, "b": {"600 K": 0.01, "900 K": 0.15}, "c": {"600 K": 0.025, "900 K": 0.39}}, "undoped_carriers_of_each_sign_per_cm3": {"600 K": 9.2e+16, "900 K": 1.6e+18}, "fermi_level_above_the_conduction_band_bottom_eV": {"300 K": [-0.06, 0.0, 0.11, 0.44], "600 K": [-0.19, -0.07, 0.08, 0.43], "900 K": [-0.28, -0.16, 0.05, 0.41]}, "conductivity_mass_in_electron_masses": {"300 K": [0.31, 0.31, 0.35, 0.67], "600 K": [0.35, 0.35, 0.38, 0.7], "900 K": [0.4, 0.4, 0.43, 0.76]}, "seebeck_mass_in_electron_masses": {"300 K": [0.63, 0.65, 0.73, 0.41], "600 K": [0.68, 0.68, 0.68, 0.41], "900 K": [0.66, 0.66, 0.64, 0.45]}, "highest_power_factor_over_relaxation_time_1e10_W_per_m_K2_s": {"300 K": 7.8, "600 K": 17, "900 K": 25}, "doping_at_that_power_factor_per_cm3": {"300 K": 6e+19, "600 K": 9e+19, "900 K": 1e+20}, "seebeck_coefficient_at_that_power_factor_microvolt_per_K": {"300 K": -126, "600 K": -159, "900 K": -171}, "gap_of_these_bands_eV": 0.69}, "ground_state": {"method": "r²SCAN", "program": "dft", "energy_above_hull_meV_per_atom": 0, "magnetic_order": "none"}, "notes_on_the_results": {"notes": ["The bands are r²SCAN's, corrected by a fit to HSE06's own levels at 34 k-points. Near the edges the fit misses a point that is left out of it by about 3 meV, on average.", "The bands have a gap of 0.69 eV, against a gap of 0.38 eV in r²SCAN with spin–orbit coupling. HSE06 was made self-consistent on a thin k-mesh, which can widen a narrow gap by about 0.05 eV.", "The sums count the calculated bands' states within 1.2 eV of the band edges, with BoltzTraP2's limit on the Fermi function's argument (fd._FD_XMAX) set to 60. For the second set, our script finds the mean squared velocity at each energy in bins of 0.005 meV, on up to eight randomly shifted k-meshes.", "BoltzTraP2 interpolated the bands from 500 k-points that symmetry leaves distinct, and misses further points near the edges by about 1 meV. The crystal's lattice planes lie up to 13.2 Å apart, so each k-point near a band edge was put on a line of 16 across the zone, at right angles to those planes. As a check, the sums were repeated with lines of half as many, and with a Fourier series that is smoother from one line to the next, each time with other random shifts. That changes the given tables of Seebeck coefficients and conductivities by 5% or less, with a coefficient's size taken as at least 86 μV/K and at most 500. Any that it changes by over 5%, or doesn't give, is null, as is an axis's coefficient wherever its conductivity is. So is any mass or power factor that rests on one, or itself changes by over 10%, or whose best doping isn't settled.", "The undoped crystal's own electrons and holes change the coefficient by 10 μV/K or more up to 10¹⁹ per cm³ at 900 K, and the second set's often at heavier doping and lower temperature too. Those values hang on the gap, and on giving electrons and holes the same relaxation time.", "The undoped values hang on the gap, and the coefficient above all on the assumption that electrons and holes have the same relaxation time. At 600 K they hold only for a perfect crystal, since a real one's defects can outnumber so few carriers. At 300 K so few carriers cross the gap that they aren't given.", "The remaining notes are on the crystal's structure and ground state.", "In r²SCAN, a gap as narrow as this crystal's is often half the real one, or less."]}, "run_times": {"this_property": ["r²SCAN+SOC single point with band energies, 7 runs (26 atoms, 32 k-points): from 48 s (bands at 33 k-points) to 4.2 min (bands at 27 k-points) on 16 vCPUs, summing to 12 min.", "Gaussian-process model of a hybrid's correction to the bands, 3 runs: 1 to 2 s each on 4 vCPUs (AMD EPYC), summing to 4 s.", "HSE06+SOC single point with band energies, 5 runs (26 atoms, 6 k-points, bands at 6 k-points, light settings): 3.5 to 4.9 min each on 32 vCPUs (Intel Xeon), summing to 21 min.", "r²SCAN+SOC single point with band energies, 8 runs (26 atoms, 32 k-points): from 2.4 min (bands at 47 k-points) to 10 min (bands at 46 k-points) on 16 vCPUs (Intel Xeon), summing to 45 min.", "BoltzTraP2, band interpolation and Boltzmann transport, 3 runs (26 atoms, 16 bands): from 23 s to 30 s (both of those: 500 irreducible k-points) on 4 vCPUs (AMD EPYC), summing to 79 s.", "Together these used 27 vCPU-hours."]}}